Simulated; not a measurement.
{"material": "amorphous Ta₀.₆B₀.₄O₂.₁ on GaN", "family": "amorphous insulators on GaN and silicon carbide", "design": {"channel": "GaN", "host": "Ta", "guest": "B", "share": 0.4, "nitrogen": 0}, "what": "one periodic stack of amorphous Ta₀.₆B₀.₄O₂.₁ and GaN(0001), with two interfaces", "formula": "Ga120Ta22B14H18N120O85", "method": "Quenched from the melt with the learned potential PET-MAD, and partly relaxed in r²SCAN with the channel's inner planes held. The barriers use this stack's line-up, HSE06 edges for the channel, and dielectric-dependent PBE0 edges for the vibrating glass. The channel is two mirrored halves, whose backs are capped with hydrogen and face each other across a gap.", "check_against_measurements": {"summary": "Barriers for holes were compared with 18 photoemission values from three groups, mostly of simple oxides on GaN. A change of insulator within one group's values was 0.63 eV off, against 1.03 eV for predicting no change, but among the metal oxides alone it was hardly better than predicting no change. Barriers for electrons failed the same check (1.6 eV off, no better than no change), and oxynitrides, the interface's own dipole and the other properties are unchecked.", "properties": {"barrier for holes": {"bar": "missed, with an error in a change of 0.63 eV, where 0.5 was allowed and predicting no change gives 1.03", "least_change_taken_as_resolved": "0.65 eV"}}, "failed": {"barrier for electrons": "an error in a change of 1.63 eV, against a bar of 0.50 and 1.60 for predicting no change"}}, "known_limit": "Against 12 measured cases on GaN and SiC, ten of this method's conduction edges were within about 0.8 eV, as often high as low. MgO's was about 3 eV too low, and that of an oxide of Al and Ti 1.5 eV too high. So a change in the barrier for electrons between insulators was no better than predicting none.", "caveats": ["By our own rule, a cell is partly crystallised if its cations' strongest Bragg peak is over half a perfect crystal's. Glassy ones have 0.15 to 0.4 of it, and some lie between.", "The hybrid's gaps of these glasses can miss those of real films by about 2 eV either way. Silica's is 9.9 eV against a measured 8.9 (Afanas'ev and Stesmans, 2000), and MgO's barriers on GaN are 2.3 eV for holes and 0.1 for electrons, against a measured 1.2 and 2.8 (Supardan and colleagues, 2019)."], "against_photoemission": "This very pair wasn't compared. In the check's Ta₂O₅ on GaN, the insulator's conduction edge over the channel's valence edge is 0.78 eV above one group's measured value, and the barrier for holes is 0.44 eV above one group's measured value. This design may miss by another amount.", "quench_ps": 13.8, "partly_crystallised": false, "strongest_bragg_peak_of_the_cations": 0.198, "barriers_ev": {"electrons": 1.462, "holes": 1.836}, "r2scan_gap_at_one_k_point_ev": 2.292, "largest_force_left_ev_angstrom": 0.139, "structure_from_learned_potential": {"lattice_angstrom": [[9.567, 5.524, 0.0], [-9.567, 5.524, 0.0], [0.0, 0.0, 46.34]], "sites_fractional": [["Ga", 0.0033, 0.5116, 0.607], ["Ga", 0.1689, 0.8291, 0.6047], ["Ga", 0.9983, 0.9919, 0.6049], ["Ga", 0.1682, 0.336, 0.6049], ["Ga", 0.3344, 0.6617, 0.6065], ["Ga", 0.3263, 0.1637, 0.6067], ["Ga", 0.4971, 0.4965, 0.6025], ["Ga", 0.6639, 0.8323, 0.6032], ["Ga", 0.496, 0.998, 0.606], ["Ga", 0.6662, 0.3296, 0.6067], ["Ga", 0.8205, 0.6531, 0.6068], ["Ga", 0.8438, 0.1649, 0.6063], ["N", 0.173, 0.6665, 0.5909], ["N", 0.3309, 0.0014, 0.5914], ["N", 0.1601, 0.163, 0.5917], ["N", 0.3341, 0.4998, 0.5896], ["N", 0.4963, 0.8323, 0.592], ["N", 0.4975, 0.3268, 0.5926], ["N", 0.6631, 0.6661, 0.5903], ["N", 0.8344, 0.9951, 0.591], ["N", 0.6707, 0.1625, 0.594], ["N", 0.8292, 0.4943, 0.5918], ["N", 0.9941, 0.8212, 0.5929], ["N", 0.001, 0.3404, 0.593], ["Ga", 0.1677, 0.6661, 0.5494], ["Ga", 0.333, 0.0004, 0.5496], ["Ga", 0.166, 0.1664, 0.5496], ["Ga", 0.3333, 0.5007, 0.5487], ["Ga", 0.4984, 0.8326, 0.5497], ["Ga", 0.4996, 0.3317, 0.5498], ["Ga", 0.6667, 0.6669, 0.5488], ["Ga", 0.8339, 0.9997, 0.5491], ["Ga", 0.6676, 0.1662, 0.5506], ["Ga", 0.8331, 0.4994, 0.5499], ["Ga", 0.9988, 0.8309, 0.55], ["Ga", 0.0004, 0.3352, 0.5503], ["N", 0.0, 0.5, 0.5356], ["N", 0.1667, 0.8333, 0.5356], ["N", 0.0, 0.0, 0.5356], ["N", 0.1667, 0.3333, 0.5356], ["N", 0.3333, 0.6667, 0.5356], ["N", 0.3333, 0.1667, 0.5356], ["N", 0.5, 0.5, 0.5356], ["N", 0.6667, 0.8333, 0.5356], ["N", 0.5, 0.0, 0.5356], ["N", 0.6667, 0.3333, 0.5356], ["N", 0.8333, 0.6667, 0.5356], ["N", 0.8333, 0.1667, 0.5356], ["Ga", 0.0, 0.5, 0.4934], ["Ga", 0.1667, 0.8333, 0.4934], ["Ga", 0.0, 0.0, 0.4934], ["Ga", 0.1667, 0.3333, 0.4934], ["Ga", 0.3333, 0.6667, 0.4934], ["Ga", 0.3333, 0.1667, 0.4934], ["Ga", 0.5, 0.5, 0.4934], ["Ga", 0.6667, 0.8333, 0.4934], ["Ga", 0.5, 0.0, 0.4934], ["Ga", 0.6667, 0.3333, 0.4934], ["Ga", 0.8333, 0.6667, 0.4934], ["Ga", 0.8333, 0.1667, 0.4934], ["N", 0.1667, 0.6667, 0.4796], ["N", 0.3333, 1.0, 0.4796], ["N", 0.1667, 0.1667, 0.4796], ["N", 0.3333, 0.5, 0.4796], ["N", 0.5, 0.8333, 0.4796], ["N", 0.5, 0.3333, 0.4796], ["N", 0.6667, 0.6667, 0.4796], ["N", 0.8333, 1.0, 0.4796], ["N", 0.6667, 0.1667, 0.4796], ["N", 0.8333, 0.5, 0.4796], ["N", 0.0, 0.8333, 0.4796], ["N", 1.0, 0.3333, 0.4796], ["Ga", 0.1667, 0.6667, 0.4373], ["Ga", 0.3333, 1.0, 0.4373], ["Ga", 0.1667, 0.1667, 0.4373], ["Ga", 0.3333, 0.5, 0.4373], ["Ga", 0.5, 0.8333, 0.4373], ["Ga", 0.5, 0.3333, 0.4373], ["Ga", 0.6667, 0.6667, 0.4373], ["Ga", 0.8333, 1.0, 0.4373], ["Ga", 0.6667, 0.1667, 0.4373], ["Ga", 0.8333, 0.5, 0.4373], ["Ga", 0.0, 0.8333, 0.4373], ["Ga", 1.0, 0.3333, 0.4373], ["N", 0.0, 0.5, 0.4235], ["N", 0.1667, 0.8333, 0.4235], ["N", 0.0, 0.0, 0.4235], ["N", 0.1667, 0.3333, 0.4235], ["N", 0.3333, 0.6667, 0.4235], ["N", 0.3333, 0.1667, 0.4235], ["N", 0.5, 0.5, 0.4235], ["N", 0.6667, 0.8333, 0.4235], ["N", 0.5, 0.0, 0.4235], ["N", 0.6667, 0.3333, 0.4235], ["N", 0.8333, 0.6667, 0.4235], ["N", 0.8333, 0.1667, 0.4235], ["Ga", 0.0, 0.5, 0.3813], ["Ga", 0.1667, 0.8333, 0.3813], ["Ga", 0.0, 0.0, 0.3813], ["Ga", 0.1667, 0.3333, 0.3813], ["Ga", 0.3333, 0.6667, 0.3813], ["Ga", 0.3333, 0.1667, 0.3813], ["Ga", 0.5, 0.5, 0.3813], ["Ga", 0.6667, 0.8333, 0.3813], ["Ga", 0.5, 0.0, 0.3813], ["Ga", 0.6667, 0.3333, 0.3813], ["Ga", 0.8333, 0.6667, 0.3813], ["Ga", 0.8333, 0.1667, 0.3813], ["N", 0.1667, 0.6667, 0.3675], ["N", 0.3333, 1.0, 0.3675], ["N", 0.1667, 0.1667, 0.3675], ["N", 0.3333, 0.5, 0.3675], ["N", 0.5, 0.8333, 0.3675], ["N", 0.5, 0.3333, 0.3675], ["N", 0.6667, 0.6667, 0.3675], ["N", 0.8333, 1.0, 0.3675], ["N", 0.6667, 0.1667, 0.3675], ["N", 0.8333, 0.5, 0.3675], ["N", 0.0, 0.8333, 0.3675], ["N", 1.0, 0.3333, 0.3675], ["H", 0.3333, 1.0, 0.3455], ["H", 0.1667, 0.1667, 0.3455], ["H", 0.3333, 0.5, 0.3455], ["H", 0.5, 0.8333, 0.3455], ["H", 0.6667, 0.6667, 0.3455], ["H", 0.6667, 0.1667, 0.3455], ["H", 0.8333, 0.5, 0.3455], ["H", 0.0, 0.8333, 0.3455], ["H", 1.0, 0.3333, 0.3455], ["Ga", 0.9958, 0.4992, 0.0], ["Ga", 0.1646, 0.8385, 0.0006], ["Ga", 0.9986, 0.0055, 0.0015], ["Ga", 0.1656, 0.3395, 0.0023], ["Ga", 0.3345, 0.6737, 0.0006], ["Ga", 0.3301, 0.1709, 0.0021], ["Ga", 0.4936, 0.5059, 0.001], ["Ga", 0.6676, 0.8392, 0.0008], ["Ga", 0.4973, 0.0077, 0.9987], ["Ga", 0.6632, 0.3373, 0.0005], ["Ga", 0.8303, 0.6703, 0.9991], ["Ga", 0.8272, 0.1622, 0.9992], ["N", 0.1637, 0.6695, 0.013], ["N", 0.3307, 0.0036, 0.0146], ["N", 0.1652, 0.1716, 0.0154], ["N", 0.3315, 0.5069, 0.0151], ["N", 0.4996, 0.8422, 0.0134], ["N", 0.4969, 0.3393, 0.0141], ["N", 0.6637, 0.6693, 0.0138], ["N", 0.8335, 0.0025, 0.0155], ["N", 0.664, 0.1717, 0.0134], ["N", 0.8316, 0.504, 0.0134], ["N", 0.9959, 0.8354, 0.0132], ["N", 0.9938, 0.3312, 0.0137], ["Ga", 0.1664, 0.6669, 0.0556], ["Ga", 0.3336, 0.0003, 0.0562], ["Ga", 0.1666, 0.1671, 0.0568], ["Ga", 0.3336, 0.501, 0.0567], ["Ga", 0.5003, 0.8351, 0.0556], ["Ga", 0.4998, 0.3342, 0.0562], ["Ga", 0.6667, 0.6673, 0.0558], ["Ga", 0.8336, 0.0006, 0.0565], ["Ga", 0.6663, 0.167, 0.0555], ["Ga", 0.8332, 0.5007, 0.0557], ["Ga", 0.9992, 0.8334, 0.0558], ["Ga", 0.9984, 0.3322, 0.0558], ["N", 0.0, 0.5, 0.0699], ["N", 0.1667, 0.8333, 0.0699], ["N", 0.0, 0.0, 0.0699], ["N", 0.1667, 0.3333, 0.0699], ["N", 0.3333, 0.6667, 0.0699], ["N", 0.3333, 0.1667, 0.0699], ["N", 0.5, 0.5, 0.0699], ["N", 0.6667, 0.8333, 0.0699], ["N", 0.5, 0.0, 0.0699], ["N", 0.6667, 0.3333, 0.0699], ["N", 0.8333, 0.6667, 0.0699], ["N", 0.8333, 0.1667, 0.0699], ["Ga", 0.0, 0.5, 0.1121], ["Ga", 0.1667, 0.8333, 0.1121], ["Ga", 0.0, 0.0, 0.1121], ["Ga", 0.1667, 0.3333, 0.1121], ["Ga", 0.3333, 0.6667, 0.1121], ["Ga", 0.3333, 0.1667, 0.1121], ["Ga", 0.5, 0.5, 0.1121], ["Ga", 0.6667, 0.8333, 0.1121], ["Ga", 0.5, 0.0, 0.1121], ["Ga", 0.6667, 0.3333, 0.1121], ["Ga", 0.8333, 0.6667, 0.1121], ["Ga", 0.8333, 0.1667, 0.1121], ["N", 0.1667, 0.6667, 0.1259], ["N", 0.3333, 1.0, 0.1259], ["N", 0.1667, 0.1667, 0.1259], ["N", 0.3333, 0.5, 0.1259], ["N", 0.5, 0.8333, 0.1259], ["N", 0.5, 0.3333, 0.1259], ["N", 0.6667, 0.6667, 0.1259], ["N", 0.8333, 1.0, 0.1259], ["N", 0.6667, 0.1667, 0.1259], ["N", 0.8333, 0.5, 0.1259], ["N", 0.0, 0.8333, 0.1259], ["N", 1.0, 0.3333, 0.1259], ["Ga", 0.1667, 0.6667, 0.1681], ["Ga", 0.3333, 1.0, 0.1681], ["Ga", 0.1667, 0.1667, 0.1681], ["Ga", 0.3333, 0.5, 0.1681], ["Ga", 0.5, 0.8333, 0.1681], ["Ga", 0.5, 0.3333, 0.1681], ["Ga", 0.6667, 0.6667, 0.1681], ["Ga", 0.8333, 1.0, 0.1681], ["Ga", 0.6667, 0.1667, 0.1681], ["Ga", 0.8333, 0.5, 0.1681], ["Ga", 0.0, 0.8333, 0.1681], ["Ga", 1.0, 0.3333, 0.1681], ["N", 0.0, 0.5, 0.182], ["N", 0.1667, 0.8333, 0.182], ["N", 0.0, 0.0, 0.182], ["N", 0.1667, 0.3333, 0.182], ["N", 0.3333, 0.6667, 0.182], ["N", 0.3333, 0.1667, 0.182], ["N", 0.5, 0.5, 0.182], ["N", 0.6667, 0.8333, 0.182], ["N", 0.5, 0.0, 0.182], ["N", 0.6667, 0.3333, 0.182], ["N", 0.8333, 0.6667, 0.182], ["N", 0.8333, 0.1667, 0.182], ["Ga", 0.0, 0.5, 0.2242], ["Ga", 0.1667, 0.8333, 0.2242], ["Ga", 0.0, 0.0, 0.2242], ["Ga", 0.1667, 0.3333, 0.2242], ["Ga", 0.3333, 0.6667, 0.2242], ["Ga", 0.3333, 0.1667, 0.2242], ["Ga", 0.5, 0.5, 0.2242], ["Ga", 0.6667, 0.8333, 0.2242], ["Ga", 0.5, 0.0, 0.2242], ["Ga", 0.6667, 0.3333, 0.2242], ["Ga", 0.8333, 0.6667, 0.2242], ["Ga", 0.8333, 0.1667, 0.2242], ["N", 0.1667, 0.6667, 0.238], ["N", 0.3333, 1.0, 0.238], ["N", 0.1667, 0.1667, 0.238], ["N", 0.3333, 0.5, 0.238], ["N", 0.5, 0.8333, 0.238], ["N", 0.5, 0.3333, 0.238], ["N", 0.6667, 0.6667, 0.238], ["N", 0.8333, 1.0, 0.238], ["N", 0.6667, 0.1667, 0.238], ["N", 0.8333, 0.5, 0.238], ["N", 0.0, 0.8333, 0.238], ["N", 1.0, 0.3333, 0.238], ["H", 0.3333, 1.0, 0.26], ["H", 0.1667, 0.1667, 0.26], ["H", 0.3333, 0.5, 0.26], ["H", 0.5, 0.8333, 0.26], ["H", 0.6667, 0.6667, 0.26], ["H", 0.6667, 0.1667, 0.26], ["H", 0.8333, 0.5, 0.26], ["H", 0.0, 0.8333, 0.26], ["H", 1.0, 0.3333, 0.26], ["Ta", 0.444, 0.0776, 0.8033], ["Ta", 0.7855, 0.2298, 0.7724], ["B", 0.7091, 0.8196, 0.8475], ["O", 0.0092, 0.2104, 0.9168], ["O", 0.8057, 0.6551, 0.9588], ["B", 0.9754, 0.8492, 0.6673], ["O", 0.0422, 0.9182, 0.8439], ["O", 0.6134, 0.858, 0.8542], ["B", 0.6152, 0.5827, 0.6561], ["O", 0.9276, 0.6351, 0.8608], ["O", 0.0521, 0.9588, 0.6447], ["O", 0.2242, 0.8301, 0.6438], ["O", 0.2249, 0.2845, 0.7556], ["O", 0.7528, 0.2798, 0.7339], ["O", 0.6039, 0.091, 0.7834], ["O", 0.7631, 0.8297, 0.8201], ["O", 0.9876, 0.4387, 0.7561], ["O", 0.0102, 0.5986, 0.6412], ["O", 0.2465, 0.8934, 0.9149], ["O", 0.2153, 0.492, 0.7885], ["O", 0.5061, 0.9626, 0.891], ["Ta", 0.2732, 0.1447, 0.7582], ["O", 0.2933, 0.178, 0.8606], ["O", 0.7289, 0.5601, 0.8199], ["O", 0.4653, 0.4663, 0.7977], ["O", 0.992, 0.4703, 0.9613], ["O", 0.2161, 0.3701, 0.6424], ["O", 0.8699, 0.856, 0.6796], ["O", 0.4411, 0.4485, 0.8584], ["O", 0.3662, 0.647, 0.8378], ["O", 0.9443, 0.1895, 0.7629], ["Ta", 0.6083, 0.4168, 0.7949], ["Ta", 0.7098, 0.3134, 0.6838], ["O", 0.2288, 0.1312, 0.9126], ["O", 0.0209, 0.7635, 0.6748], ["O", 0.5933, 0.4665, 0.9042], ["Ta", 0.645, 0.508, 0.9427], ["Ta", 0.131, 0.394, 0.7466], ["O", 0.4816, 0.5003, 0.6432], ["B", 0.158, 0.092, 0.6572], ["O", 0.6854, 0.9703, 0.9203], ["Ta", 0.4286, 0.8185, 0.8621], ["O", 0.3196, 0.9692, 0.6854], ["O", 0.7343, 0.6116, 0.6426], ["O", 0.2238, 0.731, 0.8695], ["B", 0.343, 0.9392, 0.6578], ["O", 0.9807, 0.1093, 0.8602], ["B", 0.3926, 0.0907, 0.7007], ["O", 0.0794, 0.5525, 0.8188], ["O", 0.3154, 0.1763, 0.9619], ["O", 0.4968, 0.5245, 0.9589], ["B", 0.167, 0.5825, 0.7944], ["O", 0.0025, 0.4044, 0.8724], ["O", 0.2865, 0.1522, 0.646], ["B", 0.0959, 0.7029, 0.6612], ["B", 0.72, 0.9831, 0.9492], ["B", 0.3338, 0.4854, 0.6534], ["O", 0.4181, 0.9442, 0.8325], ["Ta", 0.3338, 0.5647, 0.9292], ["O", 0.3505, 0.6734, 0.9613], ["Ta", 0.1359, 0.108, 0.834], ["O", 0.3136, 0.9648, 0.7727], ["O", 0.0212, 0.0998, 0.8018], ["O", 0.7617, 0.7625, 0.8667], ["O", 0.025, 0.0507, 0.9625], ["O", 0.3118, 0.3843, 0.9129], ["B", 0.6425, 0.0234, 0.8994], ["Ta", 0.8387, 0.4905, 0.7425], ["Ta", 0.1096, 0.81, 0.7699], ["O", 0.4684, 0.2415, 0.7706], ["O", 0.0629, 0.6702, 0.9314], ["Ta", 0.9344, 0.2151, 0.8817], ["O", 0.0597, 0.3126, 0.7109], ["O", 0.5493, 0.2575, 0.8214], ["O", 0.7882, 0.4881, 0.7031], ["O", 0.2671, 0.1126, 0.8052], ["O", 0.6171, 0.6408, 0.6825], ["Ta", 0.3218, 0.6447, 0.6924], ["O", 0.4797, 0.2004, 0.9071], ["O", 0.6859, 0.8601, 0.9622], ["O", 0.7984, 0.0269, 0.6982], ["O", 0.6953, 0.5135, 0.7582], ["O", 0.989, 0.758, 0.8004], ["O", 0.4716, 0.0365, 0.9599], ["O", 0.8678, 0.1971, 0.8081], ["O", 0.3321, 0.485, 0.6843], ["Ta", 0.3509, 0.4769, 0.8267], ["O", 0.3478, 0.6268, 0.6462], ["Ta", 0.8688, 0.7436, 0.8347], ["O", 0.1069, 0.135, 0.6791], ["Ta", 0.4018, 0.3094, 0.889], ["O", 0.1477, 0.5176, 0.9221], ["O", 0.2613, 0.5688, 0.7303], ["Ta", 0.9551, 0.176, 0.6809], ["O", 0.9918, 0.6781, 0.7422], ["O", 0.4129, 0.6833, 0.899], ["O", 0.1696, 0.6652, 0.6825], ["O", 0.9196, 0.1464, 0.6411], ["O", 0.5041, 0.8015, 0.6969], ["B", 0.9485, 0.1585, 0.7925], ["Ta", 0.0599, 0.5835, 0.8569], ["O", 0.1986, 0.7001, 0.7802], ["Ta", 0.361, 0.068, 0.9343], ["O", 0.2026, 0.3593, 0.963], ["B", 0.0651, 0.5512, 0.9393], ["O", 0.4692, 0.0019, 0.6452], ["O", 0.666, 0.3327, 0.6468], ["O", 0.1778, 0.8766, 0.9614], ["O", 0.6644, 0.8601, 0.643], ["O", 0.0996, 0.97, 0.7569], ["O", 0.3218, 0.1236, 0.7205], ["O", 0.187, 0.3167, 0.8342], ["O", 0.7808, 0.1124, 0.9616], ["O", 0.7418, 0.1398, 0.8843], ["B", 0.158, 0.8071, 0.9357], ["O", 0.7794, 0.3856, 0.7861], ["Ta", 0.6862, 0.838, 0.6807], ["Ta", 0.1482, 0.1968, 0.9401], ["O", 0.6397, 0.3589, 0.9612], ["O", 0.5327, 0.1777, 0.6972], ["O", 0.8552, 0.283, 0.6774]]}, "structure_after_r2scan": {"lattice_angstrom": [[9.567, 5.524, 0.0], [-9.567, 5.524, 0.0], [0.0, 0.0, 46.34]], "sites_fractional": [["Ga", 0.007, 0.5091, 0.6072], ["Ga", 0.1719, 0.8296, 0.6049], ["Ga", 0.0004, 0.9972, 0.6066], ["Ga", 0.17, 0.3328, 0.6056], ["Ga", 0.335, 0.6597, 0.6071], ["Ga", 0.3323, 0.163, 0.6058], ["Ga", 0.4993, 0.4944, 0.6021], ["Ga", 0.6653, 0.8304, 0.6028], ["Ga", 0.5003, 0.9965, 0.6051], ["Ga", 0.6718, 0.3295, 0.607], ["Ga", 0.8219, 0.6534, 0.6055], ["Ga", 0.849, 0.161, 0.6061], ["N", 0.1744, 0.6659, 0.5908], ["N", 0.3342, 0.9995, 0.5911], ["N", 0.1649, 0.1623, 0.5918], ["N", 0.335, 0.4977, 0.59], ["N", 0.4974, 0.8288, 0.5918], ["N", 0.503, 0.3265, 0.5923], ["N", 0.6636, 0.6644, 0.5899], ["N", 0.8346, 0.9917, 0.5901], ["N", 0.6753, 0.1619, 0.5939], ["N", 0.8342, 0.4948, 0.5919], ["N", 0.9962, 0.8235, 0.5934], ["N", 0.0037, 0.3378, 0.5931], ["Ga", 0.168, 0.6661, 0.5495], ["Ga", 0.3331, 0.0, 0.5494], ["Ga", 0.1662, 0.1661, 0.5498], ["Ga", 0.333, 0.5004, 0.5489], ["Ga", 0.4983, 0.8319, 0.5496], ["Ga", 0.5004, 0.3316, 0.5497], ["Ga", 0.6667, 0.6668, 0.5485], ["Ga", 0.834, 0.9993, 0.5487], ["Ga", 0.6684, 0.1663, 0.5505], ["Ga", 0.8338, 0.4992, 0.5499], ["Ga", 0.9991, 0.8318, 0.5503], ["Ga", 0.0008, 0.335, 0.5504], ["N", 0.0, 0.5, 0.5356], ["N", 0.1667, 0.8333, 0.5356], ["N", 0.0, 0.0, 0.5356], ["N", 0.1667, 0.3333, 0.5356], ["N", 0.3333, 0.6667, 0.5356], ["N", 0.3333, 0.1667, 0.5356], ["N", 0.5, 0.5, 0.5356], ["N", 0.6667, 0.8333, 0.5356], ["N", 0.5, 0.0, 0.5356], ["N", 0.6667, 0.3333, 0.5356], ["N", 0.8333, 0.6667, 0.5356], ["N", 0.8333, 0.1667, 0.5356], ["Ga", 0.0, 0.5, 0.4934], ["Ga", 0.1667, 0.8333, 0.4934], ["Ga", 0.0, 0.0, 0.4934], ["Ga", 0.1667, 0.3333, 0.4934], ["Ga", 0.3333, 0.6667, 0.4934], ["Ga", 0.3333, 0.1667, 0.4934], ["Ga", 0.5, 0.5, 0.4934], ["Ga", 0.6667, 0.8333, 0.4934], ["Ga", 0.5, 0.0, 0.4934], ["Ga", 0.6667, 0.3333, 0.4934], ["Ga", 0.8333, 0.6667, 0.4934], ["Ga", 0.8333, 0.1667, 0.4934], ["N", 0.1667, 0.6667, 0.4796], ["N", 0.3333, 1.0, 0.4796], ["N", 0.1667, 0.1667, 0.4796], ["N", 0.3333, 0.5, 0.4796], ["N", 0.5, 0.8333, 0.4796], ["N", 0.5, 0.3333, 0.4796], ["N", 0.6667, 0.6667, 0.4796], ["N", 0.8333, 1.0, 0.4796], ["N", 0.6667, 0.1667, 0.4796], ["N", 0.8333, 0.5, 0.4796], ["N", 0.0, 0.8333, 0.4796], ["N", 1.0, 0.3333, 0.4796], ["Ga", 0.1667, 0.6667, 0.4373], ["Ga", 0.3333, 1.0, 0.4373], ["Ga", 0.1667, 0.1667, 0.4373], ["Ga", 0.3333, 0.5, 0.4373], ["Ga", 0.5, 0.8333, 0.4373], ["Ga", 0.5, 0.3333, 0.4373], ["Ga", 0.6667, 0.6667, 0.4373], ["Ga", 0.8333, 1.0, 0.4373], ["Ga", 0.6667, 0.1667, 0.4373], ["Ga", 0.8333, 0.5, 0.4373], ["Ga", 0.0, 0.8333, 0.4373], ["Ga", 1.0, 0.3333, 0.4373], ["N", 0.0, 0.5, 0.4235], ["N", 0.1667, 0.8333, 0.4235], ["N", 0.0, 0.0, 0.4235], ["N", 0.1667, 0.3333, 0.4235], ["N", 0.3333, 0.6667, 0.4235], ["N", 0.3333, 0.1667, 0.4235], ["N", 0.5, 0.5, 0.4235], ["N", 0.6667, 0.8333, 0.4235], ["N", 0.5, 0.0, 0.4235], ["N", 0.6667, 0.3333, 0.4235], ["N", 0.8333, 0.6667, 0.4235], ["N", 0.8333, 0.1667, 0.4235], ["Ga", 0.0, 0.5, 0.3813], ["Ga", 0.1667, 0.8333, 0.3813], ["Ga", 0.0, 0.0, 0.3813], ["Ga", 0.1667, 0.3333, 0.3813], ["Ga", 0.3333, 0.6667, 0.3813], ["Ga", 0.3333, 0.1667, 0.3813], ["Ga", 0.5, 0.5, 0.3813], ["Ga", 0.6667, 0.8333, 0.3813], ["Ga", 0.5, 0.0, 0.3813], ["Ga", 0.6667, 0.3333, 0.3813], ["Ga", 0.8333, 0.6667, 0.3813], ["Ga", 0.8333, 0.1667, 0.3813], ["N", 0.1667, 0.6667, 0.3675], ["N", 0.3333, 1.0, 0.3675], ["N", 0.1667, 0.1667, 0.3675], ["N", 0.3333, 0.5, 0.3675], ["N", 0.5, 0.8333, 0.3675], ["N", 0.5, 0.3333, 0.3675], ["N", 0.6667, 0.6667, 0.3675], ["N", 0.8333, 1.0, 0.3675], ["N", 0.6667, 0.1667, 0.3675], ["N", 0.8333, 0.5, 0.3675], ["N", 0.0, 0.8333, 0.3675], ["N", 1.0, 0.3333, 0.3675], ["H", 0.3333, 1.0, 0.3455], ["H", 0.1667, 0.1667, 0.3455], ["H", 0.3333, 0.5, 0.3455], ["H", 0.5, 0.8333, 0.3455], ["H", 0.6667, 0.6667, 0.3455], ["H", 0.6667, 0.1667, 0.3455], ["H", 0.8333, 0.5, 0.3455], ["H", 0.0, 0.8333, 0.3455], ["H", 1.0, 0.3333, 0.3455], ["Ga", 0.9982, 0.4996, 0.9996], ["Ga", 0.1668, 0.8388, 0.0001], ["Ga", 0.0002, 0.0058, 0.0011], ["Ga", 0.1673, 0.3392, 0.0017], ["Ga", 0.3356, 0.6729, 0.0003], ["Ga", 0.332, 0.1709, 0.0019], ["Ga", 0.4959, 0.5058, 0.0007], ["Ga", 0.6688, 0.8403, 0.9999], ["Ga", 0.4994, 0.0069, 0.9992], ["Ga", 0.6649, 0.3371, 0.0006], ["Ga", 0.8323, 0.6703, 0.9988], ["Ga", 0.8294, 0.1636, 0.9993], ["N", 0.1656, 0.6699, 0.0128], ["N", 0.3323, 0.0037, 0.0145], ["N", 0.167, 0.172, 0.0151], ["N", 0.3332, 0.5063, 0.0148], ["N", 0.5006, 0.8409, 0.0134], ["N", 0.4987, 0.3396, 0.0141], ["N", 0.6657, 0.6706, 0.0133], ["N", 0.8349, 0.0025, 0.0151], ["N", 0.6659, 0.1718, 0.0135], ["N", 0.8337, 0.5041, 0.0132], ["N", 0.9981, 0.8358, 0.0129], ["N", 0.9965, 0.3322, 0.0135], ["Ga", 0.1666, 0.6671, 0.0555], ["Ga", 0.3336, 0.0003, 0.0562], ["Ga", 0.1666, 0.1672, 0.0566], ["Ga", 0.3336, 0.5008, 0.0565], ["Ga", 0.5004, 0.8348, 0.0556], ["Ga", 0.4999, 0.3343, 0.0562], ["Ga", 0.6669, 0.6676, 0.0556], ["Ga", 0.8336, 0.0005, 0.0563], ["Ga", 0.6666, 0.1671, 0.0557], ["Ga", 0.8336, 0.5008, 0.0556], ["Ga", 0.9994, 0.8334, 0.0556], ["Ga", 0.9989, 0.3325, 0.0557], ["N", 0.0, 0.5, 0.0699], ["N", 0.1667, 0.8333, 0.0699], ["N", 0.0, 0.0, 0.0699], ["N", 0.1667, 0.3333, 0.0699], ["N", 0.3333, 0.6667, 0.0699], ["N", 0.3333, 0.1667, 0.0699], ["N", 0.5, 0.5, 0.0699], ["N", 0.6667, 0.8333, 0.0699], ["N", 0.5, 0.0, 0.0699], ["N", 0.6667, 0.3333, 0.0699], ["N", 0.8333, 0.6667, 0.0699], ["N", 0.8333, 0.1667, 0.0699], ["Ga", 0.0, 0.5, 0.1121], ["Ga", 0.1667, 0.8333, 0.1121], ["Ga", 0.0, 0.0, 0.1121], ["Ga", 0.1667, 0.3333, 0.1121], ["Ga", 0.3333, 0.6667, 0.1121], ["Ga", 0.3333, 0.1667, 0.1121], ["Ga", 0.5, 0.5, 0.1121], ["Ga", 0.6667, 0.8333, 0.1121], ["Ga", 0.5, 0.0, 0.1121], ["Ga", 0.6667, 0.3333, 0.1121], ["Ga", 0.8333, 0.6667, 0.1121], ["Ga", 0.8333, 0.1667, 0.1121], ["N", 0.1667, 0.6667, 0.1259], ["N", 0.3333, 1.0, 0.1259], ["N", 0.1667, 0.1667, 0.1259], ["N", 0.3333, 0.5, 0.1259], ["N", 0.5, 0.8333, 0.1259], ["N", 0.5, 0.3333, 0.1259], ["N", 0.6667, 0.6667, 0.1259], ["N", 0.8333, 1.0, 0.1259], ["N", 0.6667, 0.1667, 0.1259], ["N", 0.8333, 0.5, 0.1259], ["N", 0.0, 0.8333, 0.1259], ["N", 1.0, 0.3333, 0.1259], ["Ga", 0.1667, 0.6667, 0.1681], ["Ga", 0.3333, 1.0, 0.1681], ["Ga", 0.1667, 0.1667, 0.1681], ["Ga", 0.3333, 0.5, 0.1681], ["Ga", 0.5, 0.8333, 0.1681], ["Ga", 0.5, 0.3333, 0.1681], ["Ga", 0.6667, 0.6667, 0.1681], ["Ga", 0.8333, 1.0, 0.1681], ["Ga", 0.6667, 0.1667, 0.1681], ["Ga", 0.8333, 0.5, 0.1681], ["Ga", 0.0, 0.8333, 0.1681], ["Ga", 1.0, 0.3333, 0.1681], ["N", 0.0, 0.5, 0.182], ["N", 0.1667, 0.8333, 0.182], ["N", 0.0, 0.0, 0.182], ["N", 0.1667, 0.3333, 0.182], ["N", 0.3333, 0.6667, 0.182], ["N", 0.3333, 0.1667, 0.182], ["N", 0.5, 0.5, 0.182], ["N", 0.6667, 0.8333, 0.182], ["N", 0.5, 0.0, 0.182], ["N", 0.6667, 0.3333, 0.182], ["N", 0.8333, 0.6667, 0.182], ["N", 0.8333, 0.1667, 0.182], ["Ga", 0.0, 0.5, 0.2242], ["Ga", 0.1667, 0.8333, 0.2242], ["Ga", 0.0, 0.0, 0.2242], ["Ga", 0.1667, 0.3333, 0.2242], ["Ga", 0.3333, 0.6667, 0.2242], ["Ga", 0.3333, 0.1667, 0.2242], ["Ga", 0.5, 0.5, 0.2242], ["Ga", 0.6667, 0.8333, 0.2242], ["Ga", 0.5, 0.0, 0.2242], ["Ga", 0.6667, 0.3333, 0.2242], ["Ga", 0.8333, 0.6667, 0.2242], ["Ga", 0.8333, 0.1667, 0.2242], ["N", 0.1667, 0.6667, 0.238], ["N", 0.3333, 1.0, 0.238], ["N", 0.1667, 0.1667, 0.238], ["N", 0.3333, 0.5, 0.238], ["N", 0.5, 0.8333, 0.238], ["N", 0.5, 0.3333, 0.238], ["N", 0.6667, 0.6667, 0.238], ["N", 0.8333, 1.0, 0.238], ["N", 0.6667, 0.1667, 0.238], ["N", 0.8333, 0.5, 0.238], ["N", 0.0, 0.8333, 0.238], ["N", 1.0, 0.3333, 0.238], ["H", 0.3333, 1.0, 0.26], ["H", 0.1667, 0.1667, 0.26], ["H", 0.3333, 0.5, 0.26], ["H", 0.5, 0.8333, 0.26], ["H", 0.6667, 0.6667, 0.26], ["H", 0.6667, 0.1667, 0.26], ["H", 0.8333, 0.5, 0.26], ["H", 0.0, 0.8333, 0.26], ["H", 1.0, 0.3333, 0.26], ["Ta", 0.4679, 0.0559, 0.8008], ["Ta", 0.8116, 0.2099, 0.771], ["B", 0.7199, 0.7772, 0.8456], ["O", 0.0204, 0.2004, 0.9146], ["O", 0.8096, 0.6554, 0.9585], ["B", 0.9926, 0.8403, 0.6664], ["O", 0.0669, 0.8934, 0.8438], ["O", 0.6077, 0.7954, 0.8509], ["B", 0.6205, 0.5737, 0.6554], ["O", 0.964, 0.6084, 0.8575], ["O", 0.0761, 0.95, 0.6447], ["O", 0.2348, 0.8183, 0.6431], ["O", 0.251, 0.2713, 0.7548], ["O", 0.7856, 0.2631, 0.7319], ["O", 0.6284, 0.0708, 0.7805], ["O", 0.7811, 0.7948, 0.8188], ["O", 0.0113, 0.4205, 0.757], ["O", 0.0284, 0.5765, 0.6437], ["O", 0.2636, 0.8909, 0.9149], ["O", 0.2464, 0.4871, 0.7871], ["O", 0.5323, 0.9533, 0.887], ["Ta", 0.2997, 0.1299, 0.7561], ["O", 0.3115, 0.166, 0.8598], ["O", 0.7574, 0.5345, 0.8195], ["O", 0.4945, 0.4582, 0.7987], ["O", 0.9995, 0.4719, 0.9609], ["O", 0.2172, 0.3628, 0.6434], ["O", 0.8831, 0.8466, 0.6769], ["O", 0.4422, 0.4352, 0.8579], ["O", 0.331, 0.6048, 0.8406], ["O", 0.9729, 0.1715, 0.7619], ["Ta", 0.6297, 0.3985, 0.7944], ["Ta", 0.7326, 0.2992, 0.6827], ["O", 0.2386, 0.1266, 0.9119], ["O", 0.0309, 0.7495, 0.6742], ["O", 0.5967, 0.459, 0.9042], ["Ta", 0.6496, 0.5074, 0.9424], ["Ta", 0.1552, 0.378, 0.7458], ["O", 0.4851, 0.4923, 0.6427], ["B", 0.1789, 0.0824, 0.6573], ["O", 0.7169, 0.9894, 0.9187], ["Ta", 0.4423, 0.7986, 0.8617], ["O", 0.3315, 0.962, 0.6843], ["O", 0.7356, 0.5971, 0.641], ["O", 0.2481, 0.7407, 0.8688], ["B", 0.3531, 0.9282, 0.6569], ["O", 0.017, 0.0968, 0.8591], ["B", 0.4177, 0.0821, 0.6991], ["O", 0.0941, 0.5412, 0.8137], ["O", 0.3201, 0.1734, 0.9618], ["O", 0.5001, 0.5225, 0.9586], ["B", 0.1921, 0.575, 0.7916], ["O", 0.0484, 0.3908, 0.8675], ["O", 0.3056, 0.1505, 0.6454], ["B", 0.1098, 0.6902, 0.6619], ["B", 0.7302, 0.9921, 0.9486], ["B", 0.3407, 0.4783, 0.6538], ["O", 0.4419, 0.9199, 0.8289], ["Ta", 0.3349, 0.5551, 0.9296], ["O", 0.3483, 0.6658, 0.9609], ["Ta", 0.1593, 0.0813, 0.8323], ["O", 0.3423, 0.9556, 0.7681], ["O", 0.0352, 0.0642, 0.8006], ["O", 0.7827, 0.7331, 0.8656], ["O", 0.0283, 0.0458, 0.9619], ["O", 0.3168, 0.3772, 0.9126], ["B", 0.6694, 0.0214, 0.8952], ["Ta", 0.8607, 0.4709, 0.7425], ["Ta", 0.133, 0.796, 0.7674], ["O", 0.4922, 0.2285, 0.7695], ["O", 0.0727, 0.6702, 0.9305], ["Ta", 0.96, 0.2015, 0.8777], ["O", 0.0789, 0.3026, 0.71], ["O", 0.5714, 0.2338, 0.8195], ["O", 0.8063, 0.4695, 0.7033], ["O", 0.2884, 0.0828, 0.8037], ["O", 0.6272, 0.635, 0.6815], ["Ta", 0.34, 0.6409, 0.6928], ["O", 0.4898, 0.1931, 0.9068], ["O", 0.6812, 0.8651, 0.9613], ["O", 0.824, 0.0269, 0.6957], ["O", 0.7188, 0.4975, 0.7582], ["O", 0.0129, 0.7477, 0.7979], ["O", 0.4812, 0.0347, 0.9603], ["O", 0.8912, 0.1725, 0.8068], ["O", 0.3464, 0.4786, 0.6843], ["Ta", 0.3603, 0.4602, 0.824], ["O", 0.3548, 0.6205, 0.6466], ["Ta", 0.8962, 0.7186, 0.8344], ["O", 0.126, 0.1222, 0.6794], ["Ta", 0.409, 0.3012, 0.8889], ["O", 0.1509, 0.5123, 0.9208], ["O", 0.2801, 0.5555, 0.7302], ["Ta", 0.9824, 0.1729, 0.6784], ["O", 0.0149, 0.6577, 0.7408], ["O", 0.4208, 0.6735, 0.8994], ["O", 0.1906, 0.667, 0.6841], ["O", 0.9463, 0.1293, 0.6377], ["O", 0.5227, 0.7982, 0.6972], ["B", 0.9718, 0.133, 0.7913], ["Ta", 0.1084, 0.5735, 0.853], ["O", 0.2315, 0.6953, 0.7775], ["Ta", 0.3709, 0.0654, 0.9345], ["O", 0.2053, 0.3548, 0.9621], ["B", 0.0718, 0.5498, 0.9385], ["O", 0.4784, 0.9928, 0.6442], ["O", 0.679, 0.3245, 0.6471], ["O", 0.1853, 0.8758, 0.9607], ["O", 0.6739, 0.8544, 0.6429], ["O", 0.1261, 0.9552, 0.7529], ["O", 0.3553, 0.1286, 0.7182], ["O", 0.2107, 0.2885, 0.8265], ["O", 0.7924, 0.12, 0.9614], ["O", 0.7652, 0.121, 0.8763], ["B", 0.1692, 0.8055, 0.9351], ["O", 0.7984, 0.3622, 0.7842], ["Ta", 0.7026, 0.8339, 0.6802], ["Ta", 0.1553, 0.1909, 0.9397], ["O", 0.6414, 0.3582, 0.9612], ["O", 0.5589, 0.1539, 0.6962], ["O", 0.8795, 0.2749, 0.672]]}, "definitions": "The barrier for holes is the channel's valence edge less the insulator's, and that for electrons is the insulator's conduction edge less the channel's. By our own rule, the glass's valence edge passes over one filled level for every 20 anions, which in oxides usually puts it 0.2 to 0.7 eV under the highest, and with nitrogen can put it further. Its conduction edge passes over up to as many empty levels that are spread over fewer than ten atoms.", "run_times": ["r²SCAN and HSE06 on the channel's crystal (4 atoms): 11 s on 16 vCPUs (Intel Xeon).", "melt, quench and vibrations of the glass with PET-MAD, 6 runs (105 atoms): 1,685 to 2,879 s each on 4 vCPUs (AMD EPYC).", "r²SCAN relaxation of the glass in the DFT code, 6 runs (105 atoms): 260 to 585 s each on 16 vCPUs (AMD EPYC, Intel Xeon).", "levels of the glass in the DFT code, once with HSE06 and twice with dielectric-dependent PBE0, 6 runs (105 atoms): 234 to 442 s each on 16 vCPUs (AMD EPYC).", "melt and quench of the insulator on the channel with PET-MAD, 10 runs (289 atoms): 1,073 to 2,829 s each on 16 vCPUs (AMD EPYC).", "r²SCAN relaxation of the stack in the DFT code, 10 runs (379 atoms): 399 to 1,806 s each on 16 vCPUs (AMD EPYC, Intel Xeon)."]}